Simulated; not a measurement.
{"formula": "Hf2Co5AlB2", "space_group": "P4/mbm", "property": "Bader charges", "method": {"name": "r²SCAN, with Bader's analysis of the density", "program": "our DFT code", "known_error": "In our tests on over 100 crystals, our DFT code's and VASP's mean charges of an element differed by 0.01 e in the median, and by about 0.3 e at most, in perchlorates, where our DFT code's match a calculation with all the electrons."}, "notes": ["Sites are numbered by element in the order of the structure's list, and are given only where an element's atoms differ by 0.05 e or more.", "A Bader charge is not an oxidation state: in a salt it's usually smaller, and in an alloy it also counts how the atoms share the space.", "Our own script averages the atoms' charges, and gives any maximum of the density on a bond between two like atoms of a non-metal or metalloid to those atoms.", "Electrons between the atoms, as in an electride, count as an atom's unless the density has a maximum there.", "The values leave out spin–orbit coupling.", "The remaining notes are on the crystal's structure and ground state.", "r²SCAN can give a metal moments that are too large, or that the real one lacks, and can choose the wrong order."], "values": {"mean_charges_e": {"Hf": 1.66, "Co": -0.75, "Al": 1.66, "B": -0.63}, "charges_of_unlike_sites_e": {"Co1": -0.38, "Co2": -0.84}, "mean_basin_volumes_Å3": {"Hf": 11.9, "Co": 13.2, "Al": 6.9, "B": 8.2}}, "structure": {"cell": {"a": 8.674, "c": 3.002}, "sites": [["Hf", "4g", 0.1771, 0.6771, 0], ["Co", "2c", 0, 0.5, 0.5], ["Co", "8j", 0.0681, 0.2233, 0.5], ["Al", "2a", 0, 0, 0], ["B", "4g", 0.3816, 0.8816, 0]], "relaxed_in": "r²SCAN", "starting_structure": "a calculated one from the Alexandria database"}, "ground_state": {"method": "r²SCAN", "program": "our DFT code", "energy_above_hull_meV_per_atom": 0, "magnetic_order": "ferromagnetic"}, "run_times": {"this_property": ["Our DFT code, r²SCAN single point with Bader charges (20 atoms, 400 k-points, spin-polarised): 71 s on 16 vCPUs (AMD EPYC)."]}}